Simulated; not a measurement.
{"film": "amorphous In–Ga–Zn oxide (In:Ga:Zn = 1:1:4)", "defect": "an oxygen vacancy", "method": "Plane-wave PAW DFT in VASP 6.6.1, with the potentials In_d, Ga_d_GW, Zn, O and H, at 450 eV, in a periodic amorphous cell of about 72 metal atoms, made self-consistent at the one k-point (¼, ¼, ¼). Each run begins with a rough one in PBEsol, which in a charged cell gives a BRMIX warning, as it starts from neutral atoms. Every run is a single point at a structure that r²SCAN relaxed in our DFT code, in a cell that a learned potential had quenched. A defect's structure is a minimum from a search about one site. It needn't be the lowest there, nor its charge the stable one. The cell has one defect for about 100 O, and a uniform background cancels any charge. Its O are matched to the perfect film's by the least movement, which also names any vacant site, and a distance from the defect is from the nearest of that site and its H. r²SCAN and LAK are meta-GGAs, and HSE06 is a screened hybrid. A quadrupole coupling, as NMR sees it, is C_Q = eQV_zz/h, where V_zz is the largest principal value in size of the electric field gradient at the nucleus, with the atoms at rest and no spin. η is that tensor's asymmetry, from 0 to 1, and near 1 the sign of C_Q means little. Q is 2.85783 for ²H, −25.58 for ¹⁷O, 772 for ¹¹⁵In, 107 for ⁷¹Ga and 122 for ⁶⁷Zn, in mb (Pyykkö, Mol. Phys. 116, 1328, 2018), the last good to 8%. The cores are frozen, so their polarisation is left out. The atoms described are any H, any hydroxyl's O, the nearest metal to any H on metal and, where electrons are trapped, the nearby metal or pair of metals whose spheres gain most s electrons in r²SCAN. Beside an H, those must also match the metals that hold the electrons in our DFT code. If that leaves no O or no metal, the most changed one is added, which is that within 4 Å whose 1s level the defect moves most, up or down. In, Ga and Zn count as bonded to O within 2.65, 2.35 and 2.5 Å, and to H within 2.45, 2.2 and 2.25, and H to O within 1.3.", "film's_making": "The film is modelled by 6 cubic, periodic and stoichiometric cells of 156 atoms, with no surface and no hydrogen of their own. A learned potential cooled each from a melt, at 10 K/ps from 1,900 to 700 K, at no pressure. 2 more of this film's cells were dropped for beginning to crystallise. r²SCAN relaxed the cells to zero pressure, though a cube keeps a shear stress of about 1 GPa, and aged them: it put a vacancy (neutral, and +2) or a proton at each O, or a hydride beside each metal atom, relaxed, undid that and relaxed again, and kept any form that was over 0.04 eV lower with no O–O or metal–metal bond. A wider search can still find lower ones. A sputtered or ALD film isn't made so, and its structure may differ.", "known_errors": "Against PySCF's r²SCAN with all electrons in 11 small molecules, the gradients at In, Ga and Zn were on average 10 to 12% too small with the usual potentials, and 2 to 4% with semicore ones, which free the next s and p shells. With either they were about 4% too small at O, and 3% too large at H. In four cells of amorphous InGaZnO₄, semicore potentials raised In's by 10%, Ga's by 9% and Zn's by 4%. No value here is corrected for that. In five defects' cells with the usual potentials, a cutoff of 600 eV or four k-points moved an element's in r²SCAN by under 1% on average. No larger cell was tried, and no second code has repeated a film.", "lab_check": "Against seven measured couplings of Zn, Ga and O in crystalline oxides and hydroxides, r²SCAN's median miss was 20%, which misses our bar of 15%, LAK's 20% and HSE06's 18%. r²SCAN's were 20 to 26% too small at three Ga, 43% at the one Zn, and up to 17% too large at three O. With semicore potentials, which we tried afterwards, its median miss was 18%. We found none at In or H, or in a film.", "series": "Quadrupole couplings: oxygen vacancies in amorphous In–Ga–Zn oxide (In:Ga:Zn = 1:1:4)", "cell": {"name": "cell 6, site 94", "atoms_with_no_defect": "In12 Ga12 Zn48 O84", "side_Å": 12.51, "film's_density_g/cm³": 5.7}, "charge": "0", "metals_about_the_vacant_site_in_the_perfect_film": "Ga2Zn2", "atoms_within_4_Å_of_the_defect_or_described_below,_by_their_numbers_in_this_cell,_xyz_in_Å": "the vacant site: 0.00 0.00 0.00; Ga 19: -0.17 0.81 -1.26; Ga 17: 1.48 -0.53 0.32; Zn 57: -1.20 -2.07 0.60; O 148: 1.73 1.36 1.16; O 141: 0.72 -2.39 0.24; O 145: -2.04 1.04 -1.40; O 137: -1.89 -0.71 1.82; Zn 58: 0.14 1.77 2.15; O 96: 0.32 -0.10 -2.86; O 95: -1.80 -1.94 -1.28; O 153: -1.38 2.39 1.13; O 102: 2.92 -0.48 -0.95; O 118: 0.70 2.47 -1.94; O 119: 2.25 -1.19 2.05; Zn 37: 1.73 2.80 -0.29; Zn 65: -0.70 -1.77 -2.90; Zn 50: -3.21 -0.57 -1.19; Zn 25: 2.28 -0.27 -2.90; O 103: 0.38 0.65 3.76; Zn 36: -1.38 -0.16 3.64", "about_this_form": ["In r²SCAN this form's highest filled level lies 0.3 to 0.7 eV under the conduction edge. ", "The film doesn't go back once this defect is undone, so its changes include a lasting rearrangement."], "nuclei": [{"nucleus": "¹⁷O of atom 148", "is": "the most changed O within 4 Å", "neighbours_(and_how_many_O_each_metal_has)": "Zn at 1.92 Å (4 O), Zn at 2.04 Å (4 O), Ga at 2.08 Å (4 O), In at 2.12 Å (5 O)", "from_the_defect_Å": 2.49, "in_the_perfect_film": "Zn at 2.00 Å (4 O), Zn at 2.00 Å (5 O), In at 2.08 Å (5 O), Ga at 2.15 Å (5 O)", "moved_from_there_Å": 0.05, "in_the_perfect_film_in_r²SCAN": {"C_Q_MHz": 2.25, "η": 0.67}, "C_Q_MHz": {"r²SCAN": 1.68, "LAK": 1.6, "HSE06": 1.72}, "η": {"r²SCAN": 0.41, "LAK": 0.32, "HSE06": 0.45}}, {"nucleus": "⁷¹Ga of atom 19", "is": "a metal with a share of the trapped electrons", "neighbours": "O at 1.89, 1.90 and 2.00 Å; nearest metal Ga at 2.65 Å", "from_the_defect_Å": 1.51, "in_the_perfect_film": "O at 1.84, 1.84, 1.84 and 1.88 Å; nearest metal Zn at 3.05 Å", "moved_from_there_Å": 0.36, "s_electrons_gained_in_r²SCAN": 0.11, "in_the_perfect_film_in_r²SCAN": {"C_Q_MHz": 9.9, "η": 0.83}, "C_Q_MHz": {"r²SCAN": 18.1, "LAK": 19.1, "HSE06": 18.9}, "η": {"r²SCAN": 0.81, "LAK": 0.92, "HSE06": 0.87}}, {"nucleus": "⁷¹Ga of atom 17", "is": "a metal with a share of the trapped electrons", "neighbours": "O at 1.93, 2.01, 2.01 and 2.08 Å; nearest metal Ga at 2.65 Å", "from_the_defect_Å": 1.6, "in_the_perfect_film": "O at 1.87, 1.88, 1.91, 1.98 and 2.15 Å; nearest metal Zn at 2.86 Å", "moved_from_there_Å": 0.27, "s_electrons_gained_in_r²SCAN": 0.06, "in_the_perfect_film_in_r²SCAN": {"C_Q_MHz": 11.6, "η": 0.36}, "C_Q_MHz": {"r²SCAN": -7.0, "LAK": -8.5, "HSE06": -7.9}, "η": {"r²SCAN": 0.96, "LAK": 0.81, "HSE06": 0.88}}], "other_atoms_within_4_Å": {"columns": "the atom (and its neighbours), its distance from the defect in Å, C_Q in MHz in the perfect film in r²SCAN, the same here in r²SCAN, LAK and HSE06, and η here in r²SCAN", "rows": ["Zn 57 (4 O, was 5 O) 2.47 -11.4 -14.5 -14.8 -15.0 0.59", "O 141 (InGaZn2) 2.51 1.65 1.89 1.80 1.95 0.90", "O 145 (Ga2Zn) 2.69 5.77 5.80 5.38 6.02 0.16", "O 137 (GaZn2, was GaZn3) 2.72 4.26 4.64 4.39 4.79 0.17", "Zn 58 (4 O, was 5 O) 2.79 21.1 22.1 22.5 22.4 0.67", "O 96 (GaZn3) 2.87 -1.85 1.21 1.13 1.21 0.50", "O 95 (Zn4) 2.94 -2.02 -2.15 -2.09 -2.18 0.93", "O 153 (GaZn2) 2.98 4.80 4.08 3.93 4.16 0.96", "O 102 (GaZn3) 3.11 -2.65 -2.19 -2.08 -2.30 0.76", "O 118 (InGaZn2) 3.22 3.01 -2.88 -2.71 -2.96 0.55", "O 119 (Ga2Zn2, was Ga2Zn) 3.27 4.49 3.96 3.81 4.09 0.66", "Zn 37 (4 O) 3.30 -18.7 -18.9 -19.3 -19.7 0.75", "Zn 65 (4 O) 3.47 14.2 12.1 12.5 12.4 0.60", "Zn 50 (4 O) 3.47 -5.8 -7.8 -8.0 -8.1 0.04", "Zn 25 (4 O) 3.70 13.3 14.4 14.9 14.7 0.22", "O 103 (InGaZn2) 3.83 -3.30 -3.34 -3.17 -3.52 0.25", "Zn 36 (4 O) 3.89 -16.6 -11.2 -11.4 -11.7 0.76"]}, "run_times": ["r²SCAN ground state, with core levels and field gradients, in VASP, 2 runs (155 to 156 atoms): 728 to 1,241 s each on 16 vCPUs (AMD EPYC, Intel Xeon).", "LAK ground state, with core levels and field gradients, in VASP (155 atoms): 841 s on 16 vCPUs (Intel Xeon).", "HSE06 ground state, with core levels and field gradients, in VASP (155 atoms): 2,954 s on 16 vCPUs (AMD EPYC)."]}